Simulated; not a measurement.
{"material": "Mo₂B on Si(001)", "family": "metallic compounds on silicon and germanium", "design": {"semiconductor": "Si", "face": "(001)", "contact": "Mo2B"}, "name": "Mo₂B on Si(001)", "semiconductor": "Si", "semiconductor_face": "(001)", "contact": "Mo2B", "contact_structure": "relaxed from COD 1511240", "contact_space_group": "I4/mcm", "spin": "none, so any magnetic order is left out", "terminating_element": null, "segregated_element": null, "method": "Periodic cells of alternating semiconductor and contact, each with two interfaces and its own orientation of the contact, which takes the strain. The learned potential PET-MAD chose each cell's endings and arrangement. Our DFT code then relaxed all but the semiconductor's middle in r²SCAN (PAW, 480 eV). A barrier joins r²SCAN's Fermi level to the bulk's HSE06 band edges through the electrostatic potential in that middle, with spin–orbit coupling in the valence edge. It and the interface energy are means of the cell's two interfaces. The interface energy is against the bulk semiconductor and the strained contact, whose strain energy is the learned potential's, at the chemical potentials given, and against the pure element for any added atoms. A relaxation has settled once its forces are under 0.12 eV/Å and the next step promises under 0.03 eV, or once they are under 0.35 eV/Å and two steps have gained under 0.03 eV.", "check_against_measurements": {"summary": "This method failed its comparison with measurements on such contacts. Against published barriers of 12 compound contacts on Si and Ge, half of them sputtered nitrides and most with one reading, it was 0.30 eV off (root mean square). The difference between two contacts was 0.36 eV off, which is worse than the 0.26 eV of predicting none, and had the right sign in only 7 of 18 pairs that differ by 0.2 eV or more. Three of the nitrides, including the worst miss, had an amorphous layer at the interface, which the calculation lacks, but it fails without them too. SiGe and interface energies are unchecked. So these values are this method's, and aren't known to be a real contact's.", "properties": {}}, "notes": ["every interface is clean and at 0 K; the search lets the outer 3 to 4 Å of each crystal mix, which for a reactive metal can take up most or all of the contact, as that may be only 11 Å thick", "the search is short and can miss the lowest arrangement, and the barriers have no image lowering or band bending", "the k-mesh is shifted to leave out the zone's centre, so states at a band's very edge aren't sampled; a negative barrier means that the Fermi level lies in the band, and its size is rough", "VASP supplied the band edges' small steps from the k-mesh to the true extrema, and the spin–orbit shift"], "caution": "Some of these results are doubtful; see the notes after them.", "electron_barrier_eV": 0.45, "hole_barrier_eV": 0.67, "hse06_band_gap_eV": 1.12, "interface_energy_J_per_m2": 1.26, "values_are": "means over the cells", "cells_without_a_result": 0, "barrier_standard_error_eV": 0.08, "barrier_standard_error_is": "from the difference between a cell's two interfaces", "chemical_potentials_against_the_elements_eV": {"Si": 0.0, "Mo": -0.25, "B": -0.49}, "cells": [{"contact_face": "(001)", "contact_strains_percent": [-1.8, -1.8], "area_angstrom2": 59.2, "formula": "B20Mo48Si64", "electron_barrier_eV": 0.52, "hole_barrier_eV": 0.59, "interface_energy_J_per_m2": 1.32, "k_mesh": [4, 4, 1], "largest_force_eV_per_angstrom": 0.064, "relaxation_settled": true, "thickest_mixed_layer_angstrom": 0.0, "contact_atoms": 68, "contact_atoms_over_3.6_angstrom_from_the_semiconductors": 44, "structure_from_the_learned_potential": {"lattice_angstrom": [[7.693, 0.0, 0.0], [0.0, 7.693, 0.0], [-3.858, 1.908, 35.66]], "species": ["Mo", "Mo", "Mo", "Mo", "Mo", "Mo", "Mo", "Mo", "B", "B", "B", "B", "Mo", "Mo", "Mo", "Mo", "Mo", "Mo", "Mo", "Mo", "Si", "Si", "Si", "Si", "Si", "Si", "Si", "Si", "Si", "Si", "Si", "Si", "Si", "Si", "Si", "Si", "Si", "Si", "Si", "Si", "Si", "Si", "Si", "Si", "Si", "Si", "Si", "Si", "Si", "Si", "Si", "Si", "Si", "Si", "Si", "Si", "Si", "Si", "Si", "Si", "Si", "Si", "Si", "Si", "Si", "Si", "Si", "Si", "Si", "Si", "Si", "Si", "Si", "Si", "Si", "Si", "Si", "Si", "Si", "Si", "Si", "Si", "Si", "Si", "Mo", "Mo", "Mo", "Mo", "Mo", "Mo", "Mo", "Mo", "B", "B", "B", "B", "Mo", "Mo", "Mo", "Mo", "Mo", "Mo", "Mo", "Mo", "B", "B", "B", "B", "Mo", "Mo", "Mo", "Mo", "Mo", "Mo", "Mo", "Mo", "B", "B", "B", "B", "Mo", "Mo", "Mo", "Mo", "Mo", "Mo", "Mo", "Mo", "B", "B", "B", "B"], "cartesian_positions_angstrom": [[5.782, 6.397, -14.199], [1.936, 2.551, -14.199], [5.779, 1.311, -14.199], [1.932, 5.158, -14.199], [3.231, 7.703, -14.186], [7.078, 3.857, -14.186], [0.634, 7.699, -14.187], [4.48, 3.852, -14.187], [3.857, 5.777, -13.038], [7.703, 1.931, -13.038], [3.858, 1.93, -13.03], [7.704, 5.777, -13.03], [7.126, 7.701, -11.834], [3.28, 3.854, -11.834], [4.433, 7.7, -11.833], [0.586, 3.854, -11.833], [1.934, 6.341, -11.764], [5.78, 2.494, -11.764], [1.934, 1.367, -11.766], [5.78, 5.213, -11.766], [7.699, 5.781, -10.19], [3.852, 1.935, -10.19], [3.854, 5.775, -10.189], [7.7, 1.928, -10.189], [1.932, 1.899, -8.817], [5.779, 5.746, -8.817], [5.778, 1.954, -8.816], [1.932, 5.8, -8.816], [1.924, 3.848, -7.522], [5.772, 7.695, -7.522], [5.772, 3.849, -7.456], [1.924, 0.003, -7.455], [3.837, 3.847, -6.127], [3.859, 0.001, -6.127], [0.012, 3.847, -6.125], [-0.01, 0.0, -6.126], [3.846, 5.77, -4.76], [3.846, 1.923, -4.76], [0.0, 5.77, -4.76], [0.0, 1.923, -4.76], [5.77, 1.923, -3.4], [5.77, 5.77, -3.4], [1.923, 1.923, -3.4], [1.923, 5.77, -3.4], [5.77, 3.846, -2.04], [5.77, 7.693, -2.04], [1.923, 3.846, -2.04], [1.923, 7.693, -2.04], [0.0, 0.0, -0.68], [0.0, 3.846, -0.68], [3.846, 0.0, -0.68], [3.846, 3.846, -0.68], [0.0, 1.923, 0.68], [0.0, 5.77, 0.68], [3.846, 1.923, 0.68], [3.846, 5.77, 0.68], [1.923, 5.77, 2.04], [1.923, 1.923, 2.04], [5.77, 5.77, 2.04], [5.77, 1.923, 2.04], [1.923, 7.693, 3.4], [1.923, 3.846, 3.4], [5.77, 7.693, 3.4], [5.77, 3.846, 3.4], [3.846, 3.846, 4.76], [3.846, 0.0, 4.76], [0.0, 3.846, 4.76], [0.0, 0.0, 4.76], [3.834, 5.769, 6.127], [3.856, 1.922, 6.127], [7.702, 5.769, 6.127], [7.679, 1.923, 6.126], [1.92, 1.919, 7.454], [5.767, 5.766, 7.455], [5.768, 1.917, 7.522], [1.921, 5.763, 7.521], [1.92, 0.023, 8.813], [5.766, 3.87, 8.813], [1.925, 3.812, 8.816], [5.772, 7.658, 8.816], [7.688, 3.834, 10.183], [3.841, 7.68, 10.183], [7.69, 7.686, 10.19], [3.843, 3.84, 10.19], [1.919, 3.272, 11.767], [1.925, 0.555, 11.768], [5.771, 4.402, 11.768], [5.766, 7.118, 11.767], [4.42, 1.913, 11.833], [0.573, 5.759, 11.833], [7.114, 1.916, 11.835], [3.268, 5.763, 11.835], [3.846, 3.836, 13.029], [-0.001, 7.683, 13.029], [0.0, 3.837, 13.042], [3.846, 7.684, 13.042], [3.22, 1.918, 14.188], [7.067, 5.764, 14.188], [0.623, 1.912, 14.187], [4.47, 5.758, 14.187], [5.768, 3.218, 14.201], [1.921, 7.064, 14.201], [1.926, 4.458, 14.201], [5.772, 0.611, 14.201], [7.692, 3.838, 15.367], [3.846, 7.684, 15.367], [0.0, 7.685, 15.385], [3.847, 3.838, 15.385], [4.461, 1.912, 16.617], [0.615, 5.758, 16.617], [5.767, 7.068, 16.618], [1.921, 3.221, 16.618], [7.074, 1.918, 16.618], [3.228, 5.765, 16.618], [5.772, 4.455, 16.62], [1.926, 0.608, 16.62], [-0.001, 7.684, 17.82], [3.845, 3.838, 17.82], [-0.0, 3.839, 17.837], [3.846, 7.685, 17.837], [4.461, 5.759, 19.042], [0.615, 1.913, 19.042], [5.767, 3.22, 19.042], [1.921, 7.067, 19.042], [7.073, 5.765, 19.044], [3.226, 1.919, 19.044], [5.772, 0.609, 19.043], [1.926, 4.456, 19.043], [-0.001, 3.839, 20.271], [3.845, 7.685, 20.27], [-0.001, 7.686, 20.286], [3.846, 3.839, 20.286]]}, "structure_relaxed_in_r2scan": {"lattice_angstrom": [[7.693, 0.0, 0.0], [0.0, 7.693, 0.0], [-3.851, 1.918, 35.704]], "species": ["Mo", "Mo", "Mo", "Mo", "Mo", "Mo", "Mo", "Mo", "B", "B", "B", "B", "Mo", "Mo", "Mo", "Mo", "Mo", "Mo", "Mo", "Mo", "Si", "Si", "Si", "Si", "Si", "Si", "Si", "Si", "Si", "Si", "Si", "Si", "Si", "Si", "Si", "Si", "Si", "Si", "Si", "Si", "Si", "Si", "Si", "Si", "Si", "Si", "Si", "Si", "Si", "Si", "Si", "Si", "Si", "Si", "Si", "Si", "Si", "Si", "Si", "Si", "Si", "Si", "Si", "Si", "Si", "Si", "Si", "Si", "Si", "Si", "Si", "Si", "Si", "Si", "Si", "Si", "Si", "Si", "Si", "Si", "Si", "Si", "Si", "Si", "Mo", "Mo", "Mo", "Mo", "Mo", "Mo", "Mo", "Mo", "B", "B", "B", "B", "Mo", "Mo", "Mo", "Mo", "Mo", "Mo", "Mo", "Mo", "B", "B", "B", "B", "Mo", "Mo", "Mo", "Mo", "Mo", "Mo", "Mo", "Mo", "B", "B", "B", "B", "Mo", "Mo", "Mo", "Mo", "Mo", "Mo", "Mo", "Mo", "B", "B", "B", "B"], "cartesian_positions_angstrom": [[5.818, 6.383, -14.233], [1.971, 2.536, -14.233], [5.727, 1.315, -14.233], [1.881, 5.161, -14.233], [3.237, 7.744, -14.227], [7.084, 3.897, -14.227], [0.614, 7.646, -14.227], [4.46, 3.8, -14.226], [3.849, 5.772, -13.181], [7.696, 1.925, -13.181], [3.849, 1.925, -12.971], [7.695, 5.772, -12.971], [7.095, 7.714, -11.867], [3.248, 3.867, -11.867], [4.449, 7.676, -11.868], [0.603, 3.83, -11.868], [1.949, 6.365, -11.815], [5.796, 2.518, -11.815], [1.902, 1.333, -11.814], [5.748, 5.179, -11.814], [7.695, 5.772, -10.245], [3.849, 1.925, -10.245], [3.848, 5.772, -10.181], [7.694, 1.926, -10.181], [1.943, 1.902, -8.842], [5.789, 5.748, -8.842], [5.754, 1.945, -8.841], [1.907, 5.791, -8.841], [1.924, 3.846, -7.517], [5.771, 7.692, -7.517], [5.77, 3.847, -7.466], [1.924, 0.0, -7.466], [3.838, 3.848, -6.128], [3.856, -0.001, -6.128], [0.01, 3.845, -6.128], [-0.008, 0.002, -6.128], [3.846, 5.77, -4.76], [3.846, 1.923, -4.76], [0.0, 5.77, -4.76], [0.0, 1.923, -4.76], [5.77, 1.923, -3.4], [5.77, 5.77, -3.4], [1.923, 1.923, -3.4], [1.923, 5.77, -3.4], [5.77, 3.846, -2.04], [5.77, 7.693, -2.04], [1.923, 3.846, -2.04], [1.923, 7.693, -2.04], [0.0, 0.0, -0.68], [0.0, 3.846, -0.68], [3.846, 0.0, -0.68], [3.846, 3.846, -0.68], [0.0, 1.923, 0.68], [0.0, 5.77, 0.68], [3.846, 1.923, 0.68], [3.846, 5.77, 0.68], [1.923, 5.77, 2.04], [1.923, 1.923, 2.04], [5.77, 5.77, 2.04], [5.77, 1.923, 2.04], [1.923, 7.693, 3.4], [1.923, 3.846, 3.4], [5.77, 7.693, 3.4], [5.77, 3.846, 3.4], [3.846, 3.846, 4.76], [3.846, 0.0, 4.76], [0.0, 3.846, 4.76], [0.0, 0.0, 4.76], [3.837, 5.771, 6.126], [3.856, 1.922, 6.127], [7.703, 5.768, 6.126], [7.684, 1.925, 6.126], [1.923, 1.923, 7.461], [5.77, 5.769, 7.46], [5.77, 1.923, 7.512], [1.923, 5.77, 7.513], [1.905, 0.021, 8.833], [5.751, 3.868, 8.833], [1.94, 3.824, 8.833], [5.787, 7.67, 8.832], [7.692, 3.844, 10.172], [3.846, 7.691, 10.172], [7.692, 7.691, 10.236], [3.846, 3.844, 10.236], [1.899, 3.252, 11.806], [1.945, 0.59, 11.805], [5.792, 4.437, 11.805], [5.745, 7.098, 11.806], [4.446, 1.903, 11.858], [0.599, 5.749, 11.858], [7.091, 1.939, 11.858], [3.245, 5.785, 11.858], [3.845, 3.844, 12.963], [-0.001, 7.691, 12.963], [-0.001, 3.844, 13.171], [3.845, 7.69, 13.171], [3.233, 1.969, 14.218], [7.08, 5.815, 14.218], [0.61, 1.873, 14.218], [4.457, 5.719, 14.218], [5.724, 3.233, 14.224], [1.877, 7.08, 14.224], [1.967, 4.455, 14.224], [5.813, 0.608, 14.224], [7.691, 3.844, 15.26], [3.845, 7.69, 15.26], [-0.002, 7.69, 15.626], [3.845, 3.844, 15.626], [4.468, 1.848, 16.641], [0.622, 5.695, 16.641], [5.688, 7.072, 16.644], [1.842, 3.226, 16.644], [7.068, 1.992, 16.641], [3.221, 5.838, 16.641], [5.848, 4.462, 16.643], [2.002, 0.615, 16.643], [-0.002, 7.69, 17.619], [3.845, 3.844, 17.619], [-0.002, 3.844, 18.075], [3.845, 7.69, 18.075], [4.468, 5.695, 19.054], [0.622, 1.848, 19.054], [5.688, 3.226, 19.051], [1.841, 7.072, 19.051], [7.068, 5.839, 19.054], [3.221, 1.992, 19.054], [5.848, 0.615, 19.052], [2.002, 4.461, 19.052], [-0.002, 3.844, 20.067], [3.845, 7.69, 20.067], [-0.002, 7.69, 20.437], [3.845, 3.844, 20.437]]}}, {"contact_face": "(110)", "contact_strains_percent": [-1.8, -2.9], "area_angstrom2": 88.8, "formula": "B30Mo70Si103", "electron_barrier_eV": 0.42, "hole_barrier_eV": 0.7, "interface_energy_J_per_m2": 1.21, "rough_electron_barriers_at_the_semiconductors_upper_and_lower_faces_from_the_field_in_its_middle_eV": [0.17, 0.68], "depth_of_the_deepest_atom_whose_bonding_differs_from_the_bulks_angstrom": 5.4, "k_mesh": [4, 2, 1], "largest_force_eV_per_angstrom": 0.194, "relaxation_settled": true, "thickest_mixed_layer_angstrom": 1.5, "contact_atoms": 100, "contact_atoms_over_3.6_angstrom_from_the_semiconductors": 64, "structure_from_the_learned_potential": {"lattice_angstrom": [[-7.693, 0.0, 0.0], [-3.846, -11.539, 0.0], [3.079, 1.039, 36.162]], "species": ["Mo", "Mo", "Mo", "Mo", "Mo", "B", "B", "B", "B", "B", "B", "B", "B", "B", "B", "Mo", "Mo", "Mo", "Mo", "Mo", "Si", "Si", "Mo", "Mo", "Mo", "Mo", "Mo", "Mo", "Mo", "Mo", "Si", "Si", "Si", "Si", "Si", "Si", "Si", "Si", "Si", "Si", "Si", "Si", "Si", "Si", "Si", "Si", "Si", "Si", "Si", "Si", "Si", "Si", "Si", "Si", "Si", "Si", "Si", "Si", "Si", "Si", "Si", "Si", "Si", "Si", "Si", "Si", "Si", "Si", "Si", "Si", "Si", "Si", "Si", "Si", "Si", "Si", "Si", "Si", "Si", "Si", "Si", "Si", "Si", "Si", "Si", "Si", "Si", "Si", "Si", "Si", "Si", "Si", "Si", "Si", "Si", "Si", "Si", "Si", "Si", "Si", "Si", "Si", "Si", "Si", "Si", "Si", "Si", "Si", "Si", "Si", "Si", "Si", "Si", "Si", "Si", "Si", "Si", "Si", "Si", "Si", "Si", "Si", "Si", "Mo", "Mo", "Si", "Si", "Si", "Si", "Si", "Si", "Si", "Si", "Mo", "Mo", "Mo", "Mo", "Mo", "Mo", "Mo", "Mo", "Mo", "Mo", "Mo", "Mo", "Mo", "Mo", "Mo", "B", "B", "B", "B", "B", "B", "B", "B", "B", "B", "Mo", "Mo", "Mo", "Mo", "Mo", "Mo", "Mo", "Mo", "Mo", "Mo", "Mo", "Mo", "Mo", "Mo", "Mo", "Mo", "Mo", "Mo", "Mo", "Mo", "B", "B", "B", "B", "B", "B", "B", "B", "B", "B", "Mo", "Mo", "Mo", "Mo", "Mo", "Mo", "Mo", "Mo", "Mo", "Mo", "Mo", "Mo", "Mo", "Mo", "Mo"], "cartesian_positions_angstrom": [[-3.046, -0.007, -15.442], [-6.888, -6.935, -15.428], [-10.69, -9.242, -15.388], [-3.025, -4.63, -15.364], [-6.867, -2.325, -15.366], [-1.19, -1.367, -14.816], [-5.01, -10.177, -14.824], [-5.013, -8.309, -14.821], [-5.037, -5.56, -14.792], [-5.031, -3.682, -14.755], [-1.183, -3.278, -14.748], [-8.867, -7.889, -14.741], [-8.879, -6.003, -14.723], [-5.026, -0.937, -14.722], [-8.857, -10.616, -14.722], [-7.0, -9.256, -14.17], [-3.194, -2.307, -14.156], [-7.037, -4.628, -14.094], [-7.046, 0.004, -14.104], [-3.208, -6.95, -14.087], [-5.69, -11.494, -13.134], [-5.663, -6.968, -13.121], [-5.624, -2.328, -12.906], [-1.813, -4.623, -12.872], [-9.402, -9.251, -12.892], [-4.444, -9.252, -12.741], [-8.355, -2.191, -12.721], [-4.476, -4.705, -12.698], [-8.166, -6.941, -12.669], [-4.322, -0.016, -12.603], [-6.822, -8.917, -11.723], [-3.18, -2.684, -11.71], [-10.735, -11.512, -11.64], [-2.981, -7.32, -11.608], [-7.102, -4.117, -11.574], [-3.827, -5.579, -10.311], [-3.891, -9.65, -10.299], [-7.718, -5.959, -10.295], [-7.712, -1.828, -10.282], [-7.716, -10.33, -10.081], [-3.858, -1.254, -10.016], [-5.763, -5.866, -8.937], [-9.658, -9.625, -8.911], [-1.921, -5.661, -8.907], [-5.814, -1.891, -8.872], [-5.758, -9.755, -8.805], [-1.89, -1.781, -8.781], [-5.766, -3.889, -7.572], [-9.617, -7.653, -7.565], [-5.773, -7.746, -7.523], [-1.917, -3.785, -7.506], [-9.67, -11.52, -7.468], [-1.871, 0.01, -7.323], [-7.704, -7.694, -6.154], [-7.674, -3.838, -6.151], [-3.839, -7.707, -6.156], [-3.858, -3.844, -6.152], [-3.874, 0.002, -6.106], [0.035, 0.004, -6.039], [-7.693, -5.77, -4.76], [-7.693, -1.923, -4.76], [-3.846, -5.77, -4.76], [-3.846, -1.923, -4.76], [-7.693, -9.616, -4.76], [-3.846, -9.616, -4.76], [-5.77, -9.616, -3.4], [-5.77, -5.77, -3.4], [-9.616, -9.616, -3.4], [-1.923, -5.77, -3.4], [-1.923, -1.923, -3.4], [-5.77, -1.923, -3.4], [-5.77, -7.693, -2.04], [-5.77, -3.846, -2.04], [-9.616, -7.693, -2.04], [-1.923, -3.846, -2.04], [-1.923, 0.0, -2.04], [-5.77, 0.0, -2.04], [0.0, 0.0, -0.68], [-3.846, -7.693, -0.68], [-3.846, 0.0, -0.68], [-7.693, -7.693, -0.68], [-7.693, -3.846, -0.68], [-3.846, -3.846, -0.68], [-3.846, -9.616, 0.68], [-3.846, -5.77, 0.68], [-7.693, -9.616, 0.68], [-7.693, -5.77, 0.68], [-7.693, -1.923, 0.68], [-3.846, -1.923, 0.68], [-5.77, -1.923, 2.04], [-9.616, -9.616, 2.04], [-1.923, -1.923, 2.04], [-5.77, -9.616, 2.04], [-5.77, -5.77, 2.04], [-1.923, -5.77, 2.04], [-5.77, 0.0, 3.4], [-9.616, -7.693, 3.4], [-1.923, 0.0, 3.4], [-5.77, -7.693, 3.4], [-5.77, -3.846, 3.4], [-1.923, -3.846, 3.4], [-3.846, -3.846, 4.76], [-3.846, 0.0, 4.76], [-7.693, -3.846, 4.76], [0.0, 0.0, 4.76], [-3.846, -7.693, 4.76], [-7.693, -7.693, 4.76], [-3.837, -1.906, 6.11], [-7.69, -9.622, 6.104], [-7.693, -1.909, 6.149], [-3.839, -9.643, 6.156], [-3.86, -5.774, 6.106], [-7.716, -5.771, 6.087], [-5.766, -5.788, 7.431], [-1.97, -5.795, 7.45], [-5.803, -9.684, 7.471], [-9.569, -9.689, 7.48], [-5.698, -1.944, 7.502], [-1.984, -1.938, 7.515], [-9.541, -7.788, 8.845], [-5.882, -7.793, 8.855], [-1.896, -3.855, 8.884], [-5.848, -3.853, 8.898], [-7.662, -1.385, 9.005], [-7.701, -5.848, 8.959], [-5.87, -11.5, 9.047], [-9.443, -11.508, 9.066], [-3.876, -7.017, 9.791], [-3.886, -4.77, 9.851], [-3.84, -10.638, 10.338], [-3.822, -1.229, 10.352], [-7.715, -8.121, 10.397], [-7.725, -3.559, 10.395], [-6.396, -5.886, 11.343], [-6.374, -1.257, 11.402], [-6.401, -10.542, 11.423], [-10.19, -8.304, 11.413], [-8.965, -5.887, 11.473], [-2.512, -3.502, 11.463], [-1.272, -1.254, 11.508], [-8.956, -10.554, 11.524], [-5.191, -8.276, 11.506], [-5.188, -3.526, 11.565], [-3.783, -5.906, 12.586], [-3.765, -10.52, 12.841], [-7.614, -8.208, 12.845], [-3.773, -1.281, 12.867], [-7.617, -3.584, 12.844], [-5.75, -6.858, 13.381], [-9.621, -7.228, 13.393], [-5.749, -4.947, 13.393], [-1.926, -4.576, 13.416], [-5.764, -11.468, 13.449], [-5.76, -0.304, 13.457], [-5.76, -9.562, 13.452], [-9.602, -9.19, 13.46], [-5.768, -2.226, 13.473], [-1.906, -2.598, 13.48], [-3.908, -8.176, 14.051], [-7.751, -5.899, 14.053], [-3.909, -3.624, 14.074], [-7.754, -1.271, 14.099], [-7.752, -10.516, 14.119], [-6.395, -3.594, 15.369], [-2.554, -5.898, 15.323], [-6.393, -8.198, 15.355], [-10.243, -10.509, 15.371], [-2.55, -1.283, 15.375], [-5.153, -1.284, 15.515], [-1.305, -3.594, 15.498], [-5.147, -5.898, 15.449], [-8.999, -8.198, 15.486], [-5.151, -10.51, 15.501], [-3.787, -3.594, 16.768], [-7.631, -5.895, 16.764], [-3.787, -8.197, 16.752], [-7.629, -10.51, 16.788], [-7.63, -1.288, 16.79], [-5.781, 0.075, 17.428], [-1.937, -2.245, 17.425], [-5.782, -4.563, 17.421], [-9.629, -6.838, 17.402], [-5.783, -9.158, 17.416], [-9.624, -9.553, 17.418], [-1.937, -0.319, 17.43], [-5.78, -2.648, 17.426], [-1.938, -4.948, 17.407], [-5.78, -7.229, 17.41], [-3.932, -10.508, 18.055], [-3.933, -1.284, 18.077], [-7.779, -3.598, 18.073], [-3.93, -5.895, 18.051], [-7.775, -8.196, 18.06], [-6.413, -1.292, 19.337], [-2.571, -3.582, 19.341], [-6.419, -5.896, 19.368], [-10.256, -8.201, 19.311], [-6.415, -10.509, 19.37], [-9.006, -10.514, 19.477], [-1.324, -1.282, 19.469], [-5.169, -3.593, 19.48], [-9.011, -5.891, 19.472], [-5.167, -8.201, 19.452]]}, "structure_relaxed_in_r2scan": {"lattice_angstrom": [[-7.693, 0.0, 0.0], [-3.846, -11.539, 0.0], [3.008, 1.034, 36.213]], "species": ["Mo", "Mo", "Mo", "Mo", "Mo", "B", "B", "B", "B", "B", "B", "B", "B", "B", "B", "Mo", "Mo", "Mo", "Mo", "Mo", "Si", "Si", "Mo", "Mo", "Mo", "Mo", "Mo", "Mo", "Mo", "Mo", "Si", "Si", "Si", "Si", "Si", "Si", "Si", "Si", "Si", "Si", "Si", "Si", "Si", "Si", "Si", "Si", "Si", "Si", "Si", "Si", "Si", "Si", "Si", "Si", "Si", "Si", "Si", "Si", "Si", "Si", "Si", "Si", "Si", "Si", "Si", "Si", "Si", "Si", "Si", "Si", "Si", "Si", "Si", "Si", "Si", "Si", "Si", "Si", "Si", "Si", "Si", "Si", "Si", "Si", "Si", "Si", "Si", "Si", "Si", "Si", "Si", "Si", "Si", "Si", "Si", "Si", "Si", "Si", "Si", "Si", "Si", "Si", "Si", "Si", "Si", "Si", "Si", "Si", "Si", "Si", "Si", "Si", "Si", "Si", "Si", "Si", "Si", "Si", "Si", "Si", "Si", "Si", "Si", "Mo", "Mo", "Si", "Si", "Si", "Si", "Si", "Si", "Si", "Si", "Mo", "Mo", "Mo", "Mo", "Mo", "Mo", "Mo", "Mo", "Mo", "Mo", "Mo", "Mo", "Mo", "Mo", "Mo", "B", "B", "B", "B", "B", "B", "B", "B", "B", "B", "Mo", "Mo", "Mo", "Mo", "Mo", "Mo", "Mo", "Mo", "Mo", "Mo", "Mo", "Mo", "Mo", "Mo", "Mo", "Mo", "Mo", "Mo", "Mo", "Mo", "B", "B", "B", "B", "B", "B", "B", "B", "B", "B", "Mo", "Mo", "Mo", "Mo", "Mo", "Mo", "Mo", "Mo", "Mo", "Mo", "Mo", "Mo", "Mo", "Mo", "Mo"], "cartesian_positions_angstrom": [[-2.993, 0.002, -15.467], [-6.835, -6.932, -15.445], [-10.646, -9.228, -15.425], [-2.972, -4.609, -15.394], [-6.825, -2.334, -15.405], [-1.146, -1.355, -14.837], [-4.958, -10.183, -14.844], [-4.959, -8.291, -14.834], [-4.994, -5.566, -14.804], [-4.989, -3.668, -14.781], [-1.131, -3.273, -14.761], [-8.824, -7.881, -14.787], [-8.827, -5.998, -14.738], [-4.972, -0.926, -14.771], [-8.807, -10.614, -14.779], [-6.941, -9.251, -14.199], [-3.142, -2.304, -14.182], [-6.991, -4.614, -14.096], [-6.985, 0.012, -14.161], [-3.161, -6.935, -14.132], [-5.678, -11.495, -13.066], [-5.632, -6.93, -13.032], [-5.586, -2.268, -12.936], [-1.78, -4.634, -12.863], [-9.371, -9.26, -12.922], [-4.439, -9.26, -12.729], [-8.309, -2.167, -12.725], [-4.42, -4.687, -12.709], [-8.158, -6.973, -12.683], [-4.336, 0.016, -12.616], [-6.778, -8.918, -11.73], [-3.128, -2.654, -11.741], [-10.717, -11.5, -11.661], [-2.946, -7.361, -11.621], [-7.024, -4.034, -11.578], [-3.86, -5.683, -10.304], [-3.949, -9.685, -10.282], [-7.733, -5.884, -10.33], [-7.748, -1.769, -10.26], [-7.736, -10.356, -10.096], [-3.848, -1.28, -9.998], [-5.799, -5.892, -8.941], [-9.67, -9.631, -8.918], [-1.937, -5.649, -8.925], [-5.821, -1.909, -8.87], [-5.789, -9.761, -8.783], [-1.892, -1.792, -8.741], [-5.767, -3.911, -7.574], [-9.614, -7.644, -7.58], [-5.788, -7.75, -7.511], [-1.916, -3.803, -7.492], [-9.688, -11.528, -7.476], [-1.898, 0.007, -7.3], [-7.716, -7.696, -6.15], [-7.671, -3.839, -6.148], [-3.836, -7.708, -6.164], [-3.861, -3.845, -6.15], [-3.904, 0.001, -6.101], [0.026, 0.004, -6.036], [-7.693, -5.77, -4.76], [-7.693, -1.923, -4.76], [-3.846, -5.77, -4.76], [-3.846, -1.923, -4.76], [-7.693, -9.616, -4.76], [-3.846, -9.616, -4.76], [-5.77, -9.616, -3.4], [-5.77, -5.77, -3.4], [-9.616, -9.616, -3.4], [-1.923, -5.77, -3.4], [-1.923, -1.923, -3.4], [-5.77, -1.923, -3.4], [-5.77, -7.693, -2.04], [-5.77, -3.846, -2.04], [-9.616, -7.693, -2.04], [-1.923, -3.846, -2.04], [-1.923, 0.0, -2.04], [-5.77, 0.0, -2.04], [0.0, 0.0, -0.68], [-3.846, -7.693, -0.68], [-3.846, 0.0, -0.68], [-7.693, -7.693, -0.68], [-7.693, -3.846, -0.68], [-3.846, -3.846, -0.68], [-3.846, -9.616, 0.68], [-3.846, -5.77, 0.68], [-7.693, -9.616, 0.68], [-7.693, -5.77, 0.68], [-7.693, -1.923, 0.68], [-3.846, -1.923, 0.68], [-5.77, -1.923, 2.04], [-9.616, -9.616, 2.04], [-1.923, -1.923, 2.04], [-5.77, -9.616, 2.04], [-5.77, -5.77, 2.04], [-1.923, -5.77, 2.04], [-5.77, 0.0, 3.4], [-9.616, -7.693, 3.4], [-1.923, 0.0, 3.4], [-5.77, -7.693, 3.4], [-5.77, -3.846, 3.4], [-1.923, -3.846, 3.4], [-3.846, -3.846, 4.76], [-3.846, 0.0, 4.76], [-7.693, -3.846, 4.76], [0.0, 0.0, 4.76], [-3.846, -7.693, 4.76], [-7.693, -7.693, 4.76], [-3.831, -1.907, 6.108], [-7.698, -9.625, 6.083], [-7.689, -1.896, 6.16], [-3.839, -9.641, 6.153], [-3.867, -5.768, 6.096], [-7.706, -5.776, 6.111], [-5.732, -5.771, 7.476], [-1.994, -5.779, 7.46], [-5.817, -9.686, 7.455], [-9.562, -9.7, 7.49], [-5.684, -1.95, 7.506], [-1.983, -1.922, 7.527], [-9.538, -7.781, 8.82], [-5.896, -7.801, 8.844], [-1.91, -3.841, 8.885], [-5.855, -3.828, 8.936], [-7.644, -1.372, 9.013], [-7.697, -5.854, 8.894], [-5.858, -11.481, 9.038], [-9.412, -11.533, 9.056], [-3.884, -7.044, 9.713], [-3.882, -4.811, 9.848], [-3.852, -10.619, 10.321], [-3.802, -1.269, 10.31], [-7.718, -8.077, 10.396], [-7.74, -3.596, 10.381], [-6.394, -5.883, 11.372], [-6.376, -1.267, 11.366], [-6.387, -10.558, 11.408], [-10.172, -8.318, 11.356], [-8.936, -5.891, 11.541], [-2.504, -3.498, 11.431], [-1.241, -1.274, 11.51], [-8.95, -10.544, 11.529], [-5.174, -8.295, 11.461], [-5.148, -3.523, 11.552], [-3.762, -5.903, 12.578], [-3.744, -10.512, 12.852], [-7.602, -8.222, 12.851], [-3.759, -1.304, 12.874], [-7.602, -3.582, 12.854], [-5.721, -6.86, 13.384], [-9.625, -7.256, 13.384], [-5.731, -4.959, 13.404], [-1.918, -4.551, 13.422], [-5.754, -11.473, 13.443], [-5.752, -0.337, 13.452], [-5.755, -9.567, 13.462], [-9.596, -9.16, 13.459], [-5.76, -2.22, 13.464], [-1.895, -2.629, 13.48], [-3.919, -8.189, 14.055], [-7.748, -5.908, 14.058], [-3.913, -3.632, 14.08], [-7.754, -1.281, 14.096], [-7.759, -10.519, 14.104], [-6.389, -3.607, 15.349], [-2.552, -5.901, 15.307], [-6.388, -8.205, 15.343], [-10.229, -10.51, 15.36], [-2.552, -1.288, 15.365], [-5.155, -1.286, 15.54], [-1.308, -3.608, 15.525], [-5.162, -5.898, 15.492], [-9.004, -8.192, 15.508], [-5.15, -10.517, 15.519], [-3.79, -3.594, 16.788], [-7.639, -5.898, 16.79], [-3.786, -8.203, 16.769], [-7.636, -10.508, 16.789], [-7.637, -1.287, 16.795], [-5.783, 0.066, 17.44], [-1.937, -2.246, 17.432], [-5.783, -4.553, 17.434], [-9.633, -6.845, 17.421], [-5.785, -9.164, 17.422], [-9.629, -9.559, 17.432], [-1.944, -0.322, 17.431], [-5.786, -2.647, 17.435], [-1.944, -4.948, 17.424], [-5.785, -7.24, 17.42], [-3.934, -10.517, 18.082], [-3.931, -1.285, 18.084], [-7.779, -3.6, 18.085], [-3.938, -5.894, 18.073], [-7.777, -8.203, 18.073], [-6.412, -1.303, 19.36], [-2.56, -3.572, 19.362], [-6.417, -5.896, 19.373], [-10.26, -8.206, 19.326], [-6.416, -10.509, 19.355], [-9.016, -10.514, 19.509], [-1.339, -1.283, 19.499], [-5.177, -3.596, 19.516], [-9.033, -5.896, 19.512], [-5.18, -8.201, 19.477]]}}, {"contact_face": "(110)", "contact_strains_percent": [1.5, -6.0], "area_angstrom2": 88.8, "formula": "B40Mo83Si101", "electron_barrier_eV": 0.4, "hole_barrier_eV": 0.72, "interface_energy_J_per_m2": 1.25, "depth_of_the_deepest_atom_whose_bonding_differs_from_the_bulks_angstrom": 5.5, "k_mesh": [4, 2, 1], "largest_force_eV_per_angstrom": 0.052, "relaxation_settled": true, "thickest_mixed_layer_angstrom": 1.5, "contact_atoms": 123, "contact_atoms_over_3.6_angstrom_from_the_semiconductors": 85, "structure_from_the_learned_potential": {"lattice_angstrom": [[-7.693, 0.0, 0.0], [-3.846, -11.539, 0.0], [-0.422, 4.098, 38.798]], "species": ["Mo", "Mo", "Mo", "Mo", "Mo", "B", "B", "B", "B", "B", "B", "B", "B", "B", "B", "Mo", "Mo", "Mo", "Mo", "Mo", "Mo", "Mo", "Mo", "Mo", "Mo", "Mo", "Mo", "Mo", "Mo", "Mo", "Si", "Si", "Si", "Si", "Si", "Si", "Si", "Si", "Mo", "Si", "Si", "Si", "Si", "Si", "Si", "Si", "Si", "Si", "Si", "Si", "Si", "Si", "Si", "Si", "Si", "Si", "Si", "Si", "Si", "Si", "Si", "Si", "Si", "Si", "Si", "Si", "Si", "Si", "Si", "Si", "Si", "Si", "Si", "Si", "Si", "Si", "Si", "Si", "Si", "Si", "Si", "Si", "Si", "Si", "Si", "Si", "Si", "Si", "Si", "Si", "Si", "Si", "Si", "Si", "Si", "Si", "Si", "Si", "Si", "Si", "Si", "Si", "Si", "Si", "Si", "Si", "Si", "Si", "Si", "Si", "Si", "Si", "Si", "Si", "Si", "Si", "Si", "Si", "Si", "Si", "Si", "Si", "Si", "Si", "Si", "Si", "Si", "Mo", "Mo", "Si", "Si", "Si", "Si", "Si", "Mo", "Mo", "Mo", "Mo", "Mo", "B", "B", "B", "B", "B", "B", "B", "B", "B", "B", "Mo", "Mo", "Mo", "Mo", "Mo", "Mo", "Mo", "Mo", "Mo", "Mo", "Mo", "Mo", "Mo", "Mo", "Mo", "Mo", "Mo", "Mo", "Mo", "Mo", "B", "B", "B", "B", "B", "B", "B", "B", "B", "B", "Mo", "Mo", "Mo", "Mo", "Mo", "Mo", "Mo", "Mo", "Mo", "Mo", "Mo", "Mo", "Mo", "Mo", "Mo", "Mo", "Mo", "Mo", "Mo", "Mo", "B", "B", "B", "B", "B", "B", "B", "B", "B", "B", "Mo", "Mo", "Mo", "Mo", "Mo", "Mo", "Mo", "Mo", "Mo", "Mo", "Mo", "Mo", "Mo", "Mo", "Mo"], "cartesian_positions_angstrom": [[-1.905, -3.433, -14.074], [-9.605, -8.018, -14.067], [-5.753, -5.731, -14.061], [-5.795, -1.095, -14.019], [-5.709, -10.365, -14.021], [-5.902, -3.403, -13.433], [-5.924, -7.976, -13.422], [-7.565, -7.023, -13.413], [-3.724, -4.702, -13.405], [-2.073, -5.677, -13.4], [-2.016, -1.095, -13.375], [-7.601, -2.385, -13.378], [-3.711, -0.099, -13.378], [-9.783, -10.286, -13.369], [-3.71, -9.335, -13.369], [-7.718, -9.3, -12.816], [-3.882, -2.354, -12.814], [-7.727, -4.673, -12.786], [-3.879, -6.973, -12.778], [-7.701, -0.039, -12.529], [-5.18, -9.159, -11.496], [-1.349, -2.38, -11.478], [-8.94, -6.866, -11.484], [-5.111, -4.663, -11.474], [-8.964, -11.518, -11.447], [-6.376, -2.426, -11.41], [-10.206, -9.136, -11.403], [-6.436, -6.919, -11.385], [-2.582, -0.018, -11.369], [-2.597, -4.662, -11.371], [-3.873, -2.216, -10.369], [-7.704, -9.298, -10.366], [-7.674, -4.672, -10.278], [-3.811, -6.846, -10.265], [-3.859, -10.408, -9.78], [-7.718, -1.113, -9.791], [-5.705, -5.803, -9.032], [-9.542, -5.722, -9.021], [-3.852, -0.0, -8.897], [-2.008, -1.975, -8.859], [-5.849, -9.57, -8.855], [-5.716, -1.975, -8.845], [-9.55, -9.559, -8.838], [-5.776, -7.643, -7.504], [-5.746, -3.919, -7.518], [-9.59, -7.612, -7.518], [-1.928, -3.889, -7.494], [-1.903, -0.003, -7.419], [-5.826, 0.003, -7.437], [-7.689, -7.676, -6.131], [-7.681, -3.865, -6.152], [-3.836, -7.672, -6.156], [-3.845, -3.862, -6.128], [-3.866, -0.001, -6.078], [-0.01, 0.001, -6.086], [-7.693, -5.77, -4.76], [-7.693, -1.923, -4.76], [-3.846, -5.77, -4.76], [-3.846, -1.923, -4.76], [-7.693, -9.616, -4.76], [-3.846, -9.616, -4.76], [-5.77, -9.616, -3.4], [-5.77, -5.77, -3.4], [-9.616, -9.616, -3.4], [-1.923, -5.77, -3.4], [-1.923, -1.923, -3.4], [-5.77, -1.923, -3.4], [-5.77, -7.693, -2.04], [-5.77, -3.846, -2.04], [-9.616, -7.693, -2.04], [-1.923, -3.846, -2.04], [-1.923, 0.0, -2.04], [-5.77, 0.0, -2.04], [0.0, 0.0, -0.68], [-3.846, -7.693, -0.68], [-3.846, 0.0, -0.68], [-7.693, -7.693, -0.68], [-7.693, -3.846, -0.68], [-3.846, -3.846, -0.68], [-3.846, -9.616, 0.68], [-3.846, -5.77, 0.68], [-7.693, -9.616, 0.68], [-7.693, -5.77, 0.68], [-7.693, -1.923, 0.68], [-3.846, -1.923, 0.68], [-5.77, -1.923, 2.04], [-9.616, -9.616, 2.04], [-1.923, -1.923, 2.04], [-5.77, -9.616, 2.04], [-5.77, -5.77, 2.04], [-1.923, -5.77, 2.04], [-5.77, 0.0, 3.4], [-9.616, -7.693, 3.4], [-1.923, 0.0, 3.4], [-5.77, -7.693, 3.4], [-5.77, -3.846, 3.4], [-1.923, -3.846, 3.4], [-3.846, -3.846, 4.76], [-3.846, 0.0, 4.76], [-7.693, -3.846, 4.76], [0.0, 0.0, 4.76], [-3.846, -7.693, 4.76], [-7.693, -7.693, 4.76], [-3.844, -1.932, 6.164], [-7.74, -9.608, 6.136], [-7.665, -1.925, 6.154], [-3.798, -9.613, 6.061], [-3.862, -5.783, 6.128], [-7.728, -5.763, 6.113], [-5.715, -9.628, 7.329], [-5.812, -5.842, 7.452], [-1.894, -1.887, 7.514], [-1.944, -5.745, 7.513], [-9.682, -9.6, 7.556], [-5.757, -1.964, 7.589], [-5.799, -7.813, 8.764], [-5.682, -11.423, 8.788], [-1.928, -3.802, 8.873], [-5.748, -4.001, 8.909], [-5.785, -0.007, 8.931], [-9.754, -7.623, 8.941], [-7.692, -8.571, 9.994], [-7.632, -10.962, 10.029], [-7.724, -4.16, 10.242], [-3.81, -3.433, 10.259], [-4.149, -7.106, 10.268], [-0.005, 0.005, 10.296], [-5.437, -5.115, 11.417], [-9.482, -7.481, 11.473], [-10.768, -9.744, 11.802], [-6.887, -2.676, 11.827], [-2.916, -5.17, 11.832], [-6.786, -7.333, 11.86], [-3.035, -0.626, 11.913], [-8.095, -9.659, 12.576], [-8.089, -5.07, 12.602], [-4.243, -2.735, 12.642], [-0.414, -0.419, 12.708], [-4.253, -7.392, 12.753], [-9.856, -11.014, 13.398], [-6.058, -8.711, 13.412], [-4.471, -0.383, 13.409], [-4.487, -9.62, 13.416], [-8.295, -2.695, 13.429], [-6.024, -4.074, 13.442], [-2.145, -1.817, 13.438], [-4.413, -5.001, 13.46], [-8.268, -7.321, 13.465], [-2.171, -6.405, 13.501], [-2.353, -4.005, 14.076], [-6.238, -10.906, 14.088], [-6.211, -1.674, 14.097], [-10.029, -8.667, 14.116], [-6.232, -6.286, 14.133], [-3.638, -10.875, 15.335], [-7.481, -3.958, 15.336], [-7.478, -8.581, 15.345], [-3.624, -1.65, 15.342], [-3.634, -6.274, 15.356], [-4.905, -8.577, 15.456], [-8.758, -10.896, 15.456], [-4.902, -3.968, 15.474], [-1.058, -1.662, 15.489], [-8.747, -6.28, 15.49], [-6.17, -6.229, 16.761], [-2.326, -3.928, 16.74], [-6.173, -1.62, 16.732], [-6.177, -10.85, 16.738], [-10.014, -8.535, 16.754], [-2.492, -6.186, 17.413], [-6.338, -3.877, 17.403], [-2.496, -1.568, 17.403], [-10.184, -10.802, 17.4], [-6.334, -8.496, 17.406], [-4.13, -5.218, 17.412], [-7.974, -2.917, 17.406], [-4.134, -0.604, 17.402], [-4.135, -9.834, 17.403], [-7.97, -7.533, 17.414], [-4.293, -7.481, 18.071], [-8.141, -5.17, 18.073], [-4.294, -2.863, 18.064], [-0.448, -0.558, 18.059], [-8.141, -9.79, 18.065], [-9.4, -7.422, 19.367], [-5.554, -5.115, 19.362], [-1.709, -2.807, 19.351], [-5.556, -0.499, 19.355], [-5.555, -9.729, 19.359], [-2.988, -5.14, 19.456], [-6.836, -2.833, 19.454], [-2.99, -0.524, 19.451], [-10.683, -9.754, 19.456], [-6.834, -7.448, 19.464], [-8.094, -5.087, 20.757], [-4.249, -2.777, 20.748], [-0.404, -0.463, 20.747], [-8.097, -9.692, 20.756], [-4.248, -7.39, 20.759], [-4.405, -5.046, 21.41], [-8.26, -2.73, 21.397], [-4.411, -0.422, 21.398], [-4.414, -9.646, 21.411], [-8.257, -7.346, 21.415], [-6.053, -4.072, 21.407], [-2.213, -1.76, 21.402], [-9.906, -10.989, 21.402], [-6.053, -8.683, 21.42], [-2.215, -6.374, 21.421], [-6.212, -6.332, 22.074], [-2.372, -4.025, 22.056], [-6.219, -1.717, 22.05], [-6.218, -10.943, 22.055], [-10.068, -8.636, 22.074], [-3.632, -6.276, 23.391], [-7.478, -3.973, 23.344], [-3.636, -1.658, 23.349], [-3.637, -10.888, 23.347], [-7.483, -8.582, 23.368], [-4.913, -3.994, 23.453], [-1.066, -1.685, 23.444], [-8.764, -10.91, 23.444], [-4.91, -8.601, 23.479], [-8.755, -6.306, 23.473]]}, "structure_relaxed_in_r2scan": {"lattice_angstrom": [[-7.693, 0.0, 0.0], [-3.846, -11.539, 0.0], [-0.447, 4.152, 38.834]], "species": ["Mo", "Mo", "Mo", "Mo", "Mo", "B", "B", "B", "B", "B", "B", "B", "B", "B", "B", "Mo", "Mo", "Mo", "Mo", "Mo", "Mo", "Mo", "Mo", "Mo", "Mo", "Mo", "Mo", "Mo", "Mo", "Mo", "Si", "Si", "Si", "Si", "Si", "Si", "Si", "Si", "Mo", "Si", "Si", "Si", "Si", "Si", "Si", "Si", "Si", "Si", "Si", "Si", "Si", "Si", "Si", "Si", "Si", "Si", "Si", "Si", "Si", "Si", "Si", "Si", "Si", "Si", "Si", "Si", "Si", "Si", "Si", "Si", "Si", "Si", "Si", "Si", "Si", "Si", "Si", "Si", "Si", "Si", "Si", "Si", "Si", "Si", "Si", "Si", "Si", "Si", "Si", "Si", "Si", "Si", "Si", "Si", "Si", "Si", "Si", "Si", "Si", "Si", "Si", "Si", "Si", "Si", "Si", "Si", "Si", "Si", "Si", "Si", "Si", "Si", "Si", "Si", "Si", "Si", "Si", "Si", "Si", "Si", "Si", "Si", "Si", "Si", "Si", "Si", "Si", "Mo", "Mo", "Si", "Si", "Si", "Si", "Si", "Mo", "Mo", "Mo", "Mo", "Mo", "B", "B", "B", "B", "B", "B", "B", "B", "B", "B", "Mo", "Mo", "Mo", "Mo", "Mo", "Mo", "Mo", "Mo", "Mo", "Mo", "Mo", "Mo", "Mo", "Mo", "Mo", "Mo", "Mo", "Mo", "Mo", "Mo", "B", "B", "B", "B", "B", "B", "B", "B", "B", "B", "Mo", "Mo", "Mo", "Mo", "Mo", "Mo", "Mo", "Mo", "Mo", "Mo", "Mo", "Mo", "Mo", "Mo", "Mo", "Mo", "Mo", "Mo", "Mo", "Mo", "B", "B", "B", "B", "B", "B", "B", "B", "B", "B", "Mo", "Mo", "Mo", "Mo", "Mo", "Mo", "Mo", "Mo", "Mo", "Mo", "Mo", "Mo", "Mo", "Mo", "Mo"], "cartesian_positions_angstrom": [[-1.913, -3.429, -14.096], [-9.618, -8.061, -14.09], [-5.766, -5.732, -14.093], [-5.802, -1.126, -14.054], [-5.725, -10.386, -14.065], [-5.921, -3.396, -13.468], [-5.915, -8.014, -13.467], [-7.593, -7.027, -13.458], [-3.722, -4.736, -13.446], [-2.069, -5.704, -13.452], [-2.024, -1.118, -13.399], [-7.614, -2.386, -13.398], [-3.731, -0.122, -13.426], [-9.78, -10.305, -13.389], [-3.743, -9.35, -13.387], [-7.716, -9.302, -12.869], [-3.895, -2.395, -12.863], [-7.727, -4.66, -12.847], [-3.896, -6.999, -12.844], [-7.711, -0.046, -12.568], [-5.195, -9.134, -11.449], [-1.348, -2.405, -11.456], [-8.971, -6.894, -11.552], [-5.146, -4.681, -11.53], [-8.964, -11.511, -11.516], [-6.377, -2.46, -11.389], [-10.21, -9.135, -11.391], [-6.44, -6.909, -11.45], [-2.573, -0.018, -11.456], [-2.591, -4.696, -11.427], [-3.882, -2.11, -10.399], [-7.717, -9.382, -10.386], [-7.709, -4.679, -10.291], [-3.818, -6.863, -10.29], [-3.865, -10.428, -9.757], [-7.728, -1.126, -9.753], [-5.719, -5.808, -9.04], [-9.587, -5.716, -9.008], [-3.858, 0.0, -8.857], [-2.033, -1.978, -8.874], [-5.861, -9.582, -8.871], [-5.721, -1.967, -8.846], [-9.55, -9.575, -8.844], [-5.792, -7.664, -7.513], [-5.743, -3.914, -7.528], [-9.589, -7.627, -7.532], [-1.95, -3.873, -7.488], [-1.865, -0.012, -7.459], [-5.832, 0.007, -7.428], [-7.695, -7.678, -6.124], [-7.686, -3.862, -6.154], [-3.841, -7.675, -6.16], [-3.855, -3.86, -6.115], [-3.846, -0.0, -6.099], [-0.012, -0.001, -6.079], [-7.693, -5.77, -4.76], [-7.693, -1.923, -4.76], [-3.846, -5.77, -4.76], [-3.846, -1.923, -4.76], [-7.693, -9.616, -4.76], [-3.846, -9.616, -4.76], [-5.77, -9.616, -3.4], [-5.77, -5.77, -3.4], [-9.616, -9.616, -3.4], [-1.923, -5.77, -3.4], [-1.923, -1.923, -3.4], [-5.77, -1.923, -3.4], [-5.77, -7.693, -2.04], [-5.77, -3.846, -2.04], [-9.616, -7.693, -2.04], [-1.923, -3.846, -2.04], [-1.923, 0.0, -2.04], [-5.77, 0.0, -2.04], [0.0, 0.0, -0.68], [-3.846, -7.693, -0.68], [-3.846, 0.0, -0.68], [-7.693, -7.693, -0.68], [-7.693, -3.846, -0.68], [-3.846, -3.846, -0.68], [-3.846, -9.616, 0.68], [-3.846, -5.77, 0.68], [-7.693, -9.616, 0.68], [-7.693, -5.77, 0.68], [-7.693, -1.923, 0.68], [-3.846, -1.923, 0.68], [-5.77, -1.923, 2.04], [-9.616, -9.616, 2.04], [-1.923, -1.923, 2.04], [-5.77, -9.616, 2.04], [-5.77, -5.77, 2.04], [-1.923, -5.77, 2.04], [-5.77, 0.0, 3.4], [-9.616, -7.693, 3.4], [-1.923, 0.0, 3.4], [-5.77, -7.693, 3.4], [-5.77, -3.846, 3.4], [-1.923, -3.846, 3.4], [-3.846, -3.846, 4.76], [-3.846, 0.0, 4.76], [-7.693, -3.846, 4.76], [0.0, 0.0, 4.76], [-3.846, -7.693, 4.76], [-7.693, -7.693, 4.76], [-3.844, -1.931, 6.156], [-7.723, -9.616, 6.138], [-7.656, -1.923, 6.145], [-3.788, -9.616, 6.06], [-3.833, -5.785, 6.128], [-7.708, -5.764, 6.118], [-5.698, -9.65, 7.343], [-5.781, -5.842, 7.455], [-1.892, -1.907, 7.491], [-1.915, -5.756, 7.528], [-9.666, -9.628, 7.547], [-5.753, -1.971, 7.581], [-5.74, -7.812, 8.763], [-5.666, -11.472, 8.779], [-1.899, -3.801, 8.882], [-5.705, -4.001, 8.9], [-5.775, -0.021, 8.944], [-9.694, -7.668, 8.918], [-7.665, -8.546, 9.989], [-7.606, -10.958, 10.022], [-7.687, -4.074, 10.269], [-3.805, -3.443, 10.26], [-4.101, -7.084, 10.284], [-0.008, -0.06, 10.316], [-5.438, -5.155, 11.458], [-9.508, -7.516, 11.512], [-10.788, -9.764, 11.812], [-6.88, -2.472, 11.726], [-2.897, -5.173, 11.778], [-6.839, -7.306, 11.853], [-3.047, -0.599, 11.917], [-8.109, -9.65, 12.676], [-8.095, -5.057, 12.578], [-4.299, -2.725, 12.646], [-0.452, -0.366, 12.768], [-4.286, -7.366, 12.796], [-9.888, -11.014, 13.388], [-6.081, -8.69, 13.403], [-4.475, -0.387, 13.418], [-4.499, -9.615, 13.427], [-8.284, -2.678, 13.404], [-6.059, -4.071, 13.407], [-2.174, -1.825, 13.412], [-4.413, -4.98, 13.446], [-8.288, -7.308, 13.479], [-2.186, -6.407, 13.494], [-2.342, -3.989, 14.055], [-6.259, -10.882, 14.102], [-6.225, -1.674, 14.07], [-10.068, -8.651, 14.117], [-6.245, -6.279, 14.137], [-3.646, -10.842, 15.378], [-7.484, -3.919, 15.31], [-7.492, -8.555, 15.347], [-3.627, -1.623, 15.322], [-3.652, -6.241, 15.341], [-4.945, -8.574, 15.455], [-8.793, -10.897, 15.44], [-4.929, -3.958, 15.451], [-1.087, -1.658, 15.457], [-8.78, -6.275, 15.485], [-6.197, -6.209, 16.766], [-2.346, -3.917, 16.749], [-6.197, -1.61, 16.745], [-6.197, -10.838, 16.772], [-10.043, -8.515, 16.759], [-2.502, -6.165, 17.408], [-6.345, -3.861, 17.401], [-2.495, -1.557, 17.403], [-10.181, -10.789, 17.41], [-6.336, -8.48, 17.412], [-4.167, -5.186, 17.392], [-8.01, -2.889, 17.384], [-4.175, -0.578, 17.381], [-4.177, -9.801, 17.409], [-8.012, -7.5, 17.407], [-4.312, -7.451, 18.06], [-8.158, -5.139, 18.063], [-4.306, -2.837, 18.047], [-0.459, -0.535, 18.054], [-8.159, -9.757, 18.049], [-9.421, -7.388, 19.367], [-5.567, -5.075, 19.361], [-1.721, -2.764, 19.352], [-5.573, -0.454, 19.356], [-5.574, -9.688, 19.366], [-3.02, -5.126, 19.451], [-6.864, -2.815, 19.449], [-3.025, -0.509, 19.448], [-10.715, -9.738, 19.457], [-6.871, -7.427, 19.454], [-8.126, -5.06, 20.748], [-4.281, -2.753, 20.736], [-0.438, -0.428, 20.743], [-8.132, -9.673, 20.747], [-4.281, -7.36, 20.762], [-4.407, -5.023, 21.414], [-8.267, -2.702, 21.39], [-4.421, -0.397, 21.397], [-4.432, -9.609, 21.418], [-8.264, -7.322, 21.415], [-6.1, -4.03, 21.399], [-2.257, -1.72, 21.388], [-9.953, -10.948, 21.398], [-6.103, -8.636, 21.414], [-2.262, -6.328, 21.414], [-6.245, -6.289, 22.063], [-2.393, -3.977, 22.051], [-6.242, -1.684, 22.036], [-6.244, -10.903, 22.05], [-10.081, -8.596, 22.061], [-3.649, -6.239, 23.39], [-7.509, -3.915, 23.337], [-3.659, -1.621, 23.326], [-3.673, -10.84, 23.334], [-7.521, -8.548, 23.36], [-4.947, -3.97, 23.445], [-1.105, -1.65, 23.428], [-8.802, -10.897, 23.441], [-4.951, -8.562, 23.491], [-8.781, -6.272, 23.459]]}}], "notes_on_the_results": {"notes": ["the chemical potentials given are in the middle of the range that the two crystals allow; the search could add or remove atoms at those, as if from a reservoir, and the interface energy includes what that gained; had the two crystals been their only source, with pure elements left over, the same cells would give about 1.4 J/m², or less if those elements reacted in turn", "in 2 of its 3 cells the two crystals have mixed, so the interface isn't abrupt: the barrier there is that of the mixed layer found, and not of the contact's own crystal and face, and the interface energy includes the heat of that reaction, as far as this thin cell and short search let it go"]}, "run_times": ["structure search with the learned potential PET-MAD, 6 runs (129 to 224 atoms): 607 to 1,427 s each on 16 vCPUs (AMD EPYC, Intel Xeon).", "r²SCAN relaxation in our DFT code, 3 runs (132 to 224 atoms): 231 to 625 s each on 16 vCPUs (AMD EPYC, Intel Xeon).", "r²SCAN single point in our DFT code (132 atoms): 1,104 s on 16 vCPUs (Intel Xeon).", "r²SCAN single point in our DFT code, 2 runs (203 to 224 atoms): 144 to 176 s each on 16 vCPUs (AMD EPYC)."]}